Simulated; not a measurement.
{"formula": "Rb2Li2CoO4", "space_group": "P-1", "property": "refractive index and optical absorption", "method": {"name": "r²SCAN+U by independent particles, moved to HSE06's gap, without excitons, local fields, phonons or spin–orbit coupling", "program": "dft", "known_error": "We have no test on magnets, and in our tests on 54 other crystals with direct gaps over 1.2 eV, it missed the refractive index measured below the gap by 3% on average."}, "notes": ["In a magnet one shift for all transitions is crude, and those within an ion's own shell, which colour many such crystals, are missing.", "The onsets share the error of HSE06's gap. In our tests on 44 magnetic insulators of 3d metals, HSE06 missed the measured gap, mostly an edge of absorption, by 0.7 eV on average, and was usually too wide.", "Coordinates of k are in the reciprocal axes of the conventional cell.", "The remaining notes are on the crystal's structure and ground state.", "In our tests on oxides, the gap in r²SCAN with a U missed measured ones by 0.5 eV on average, and was about as often too wide as too narrow.", "r²SCAN+U can choose the wrong magnetic order, or give one to a crystal that really has none."], "values": {"refractive_index_at_long_wavelengths": 1.82, "electronic_permittivity": 3.32, "refractive_index_at_589_nm": 1.9, "refractive_index_at_589_nm_by_polarisation": {"at 30° from b": 1.83, "at 27° from a": 1.9, "nearly perpendicular to the ab plane": 1.96}, "birefringence_at_long_wavelengths": 0.099, "birefringence_at_589_nm": 0.121, "abbe_number": 13, "onset_of_direct_absorption_at_1_per_μm_eV": 3.34, "onset_above_band_gap_eV": 0.08, "onset_of_direct_absorption_at_10_per_μm_eV": 3.63, "direct_absorption_at_589_nm_per_μm": 0, "efficiency_of_an_ideal_solar_cell_0.5_μm_thick_by_direct_absorption_percent": 2.2}, "structure": {"cell": {"a": 5.609, "b": 5.724, "c": 8.783, "alpha": 83.68, "beta": 73.17, "gamma": 85.38}, "sites": [["Rb", "2i", 0.017, 0.1485, 0.2764], ["Rb", "2i", 0.2811, 0.7187, 0.0266], ["Li", "2i", 0.1977, 0.5899, 0.4207], ["Li", "2i", 0.4171, 0.1859, 0.4459], ["Co", "2i", 0.3586, 0.3151, 0.7243], ["O", "2i", 0.1285, 0.3582, 0.6124], ["O", "2i", 0.2335, 0.2015, 0.924], ["O", "2i", 0.3903, 0.8681, 0.3986], ["O", "2i", 0.4807, 0.4246, 0.2759]], "relaxed_in": "r²SCAN+U (U = 2.3 eV on Co)", "starting_structure": "a guess, made by putting other elements into another crystal's structure, and relaxing or resizing it with learned potentials"}, "ground_state": {"method": "r²SCAN+U", "program": "dft", "energy_above_hull_meV_per_atom": 0, "magnetic_order": "antiferromagnetic", "kind_of_order_is_decided_in_this_method": false}, "notes_on_the_results": {"notes": ["Every transition is moved up by 1.33 eV, which makes the least direct gap 3.26 eV, as in HSE06. That is also its band gap, to within 0.02 eV.", "The transition across r²SCAN+U's least direct gap, at the zone-boundary point k = (0, 0, 0.5), is weak: its Kane energy 2|p|²/m is 0.01 eV, as a mean over polarisations. No transition at that point up to 3.0 eV higher has a mean Kane energy of 1 eV.", "Some polarisation reaches 1 per μm at 3.26 eV, and at 3.37 eV all of them do, a spread of 0.11 eV. The first polarisation lies at 34° from c and the last at 51° from c, 81° apart. In between, the strongest absorption falls back to 1.7 per μm, at 3.34 eV.", "Up to 10 eV, the mean ε₂, smoothed by 0.1 eV, has peaks of 3.2 at 3.8 eV, 2.7 at 4.4 eV, 2.1 at 6.1 eV and 3.1 at 7.1 eV."]}, "run_times": {"this_property": ["HSE06 single point with band energies (18 atoms, 32 k-points, bands at 4 k-points, spin-polarised): 37 s on 16 vCPUs (AMD EPYC).", "r²SCAN+U single point with independent-particle optics (18 atoms, 168 k-points, 84-point k-mesh for the optics, 132 bands, k·p interpolation between the k-points, spin-polarised): 1.8 min on 16 vCPUs (AMD EPYC).", "r²SCAN+U single point with independent-particle optics (18 atoms, 168 k-points, 1 k-point for the optics, 37 empty bands, spin-polarised): 1.9 min on 16 vCPUs (Intel Xeon).", "Together these used 70 vCPU-minutes."]}}